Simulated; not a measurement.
{"film": "amorphous InGaZnO₄", "defect": "one added H", "method": "Plane-wave PAW DFT in VASP 6.6.1, with the potentials In_d, Ga_d_GW, Zn, O and H, at 450 eV, in a periodic amorphous cell of about 72 metal atoms, made self-consistent at the one k-point (¼, ¼, ¼). Each run begins with a rough one in PBEsol, which in a charged cell gives a BRMIX warning, as it starts from neutral atoms. Every run is a single point at a structure that r²SCAN relaxed in our DFT code, in a cell that a learned potential had quenched. A defect's structure is a minimum from a search about one site. It needn't be the lowest there, nor its charge the stable one. The cell has one defect for about 100 O, and a uniform background cancels any charge. Its O are matched to the perfect film's by the least movement, which also names any vacant site, and a distance from the defect is from the nearest of that site and its H. r²SCAN and LAK are meta-GGAs, and HSE06 is a screened hybrid. A shift is a core electron's binding energy, as XPS sees it, less its element's mean in the perfect cell. An initial-state shift has no hole, and is that of the depth of r²SCAN's 1s level, for the metals too. A shift with the hole comes from the cost in total energy of taking an electron from one atom's O 1s, In 3d, Ga 2p or Zn 2p shell and out of the cell, while the valence electrons relax, without spin, and the atoms and the other core electrons are held. That cost less the 1s level's depth is set against its mean over eight O, or two atoms of that metal, drawn at random from the perfect cell, and the difference is added to the initial-state shift. A defect's cell is aligned with the perfect one on the levels of the half of the atoms that lie furthest from the defect. The atoms described are any hydroxyl's O, the nearest metal to any H on metal and, where electrons are trapped, the nearby metal or pair of metals whose spheres gain most s electrons in r²SCAN. Beside an H, those must also match the metals that hold the electrons in our DFT code. If that leaves no O or no metal, the most changed one is added, which is that within 4 Å whose 1s level the defect moves most, up or down. In, Ga and Zn count as bonded to O within 2.65, 2.35 and 2.5 Å, and to H within 2.45, 2.2 and 2.25, and H to O within 1.3.", "film's_making": "The film is modelled by 8 cubic, periodic and stoichiometric cells of 168 atoms, with no surface and no hydrogen of their own. A learned potential cooled each from a melt, at 10 K/ps from 1,900 to 700 K, at no pressure. r²SCAN relaxed the cells to zero pressure, though a cube keeps a shear stress of about 1 GPa, and aged them: it put a vacancy (neutral, and +2) or a proton at each O, or a hydride beside each metal atom, relaxed, undid that and relaxed again, and kept any form that was over 0.04 eV lower with no O–O or metal–metal bond. A wider search can still find lower ones. A sputtered or ALD film isn't made so, and its structure may differ.", "known_errors": "An initial-state shift can have the wrong sign beside a defect: in our first 450 or so defects, r²SCAN's hole added 0.4 to 1.0 eV at a hydroxyl, and took 0.3 to 1.0 eV from a metal with trapped electrons, 0.2 ± 0.1 from a hydride's metal and 0.1 ± 0.2 from an O beside a vacancy. Beside a charged defect that was alone, with no free carriers, the shifts would be roughly 0.2 eV higher for each positive charge and lower for each negative one, which can be 100% of them, and that isn't added. The few drawn atoms leave the zero of the shifts with a hole unsure by about 0.04 eV, or 8% of a shift of 0.5 eV. In five defects' cells, a cutoff of 600 eV or four k-points moved r²SCAN's shifts by at most 0.01 eV, or 2% of their mean size. Between gases, such shifts were within about 5% of those of PySCF with all electrons, though each metal had only two or three gases. No larger cell was tried, and no second code has repeated a film.", "lab_check": "Against hydroxyls' measured O 1s shifts in eight crystalline hydroxides and oxyhydroxides, r²SCAN's were 14% (0.16 eV) off on average, mostly too small, which passes our bar of 25%. LAK's and HSE06's were 12% off. In amorphous InGaZnO₄, ZnGa₂O₄ and ZnAl₂O₄, seven separations of O 1s from a metal's line, less the same in that metal's own oxide, were 92% (0.23 eV) off in r²SCAN, which misses that bar, though the sources themselves scatter by 0.1 to 0.3 eV. The shifts of metal–metal bonds in GaSe and InSe had the right sign and were 33% too small, but are too few for a test. No shift at a vacancy or a hydride was checked.", "series": "XPS shifts: added H atoms in amorphous InGaZnO₄", "cell": {"name": "cell 5, site 80", "atoms_with_no_defect": "In24 Ga24 Zn24 O96", "side_Å": 12.84, "film's_density_g/cm³": 5.84}, "charge": "+1", "hydrogen_is": "a hydroxyl", "atoms_within_4_Å_of_the_defect_or_described_below,_by_their_numbers_in_this_cell,_xyz_in_Å": "H 168: 0.00 0.00 0.00; O 114: -0.51 0.12 -0.84; O 86: 0.56 0.38 1.56; Ga 47: -2.23 -0.58 -0.60; Ga 39: -0.85 -0.61 2.22; In 6: 0.20 2.35 0.84; In 7: 1.06 0.62 -2.31; O 84: 1.69 2.02 -0.71; O 155: -2.44 -0.32 1.25; O 163: 2.68 -0.63 -1.47; Zn 69: 3.17 0.84 -0.16; O 118: -2.08 -2.41 -0.91; O 150: -1.39 3.03 -0.34; O 140: -0.59 -2.38 2.43; O 126: 0.01 -0.89 -3.36; Zn 71: 2.34 0.25 2.76; O 80: 3.38 -0.46 1.24; O 132: 0.16 2.49 -2.95; O 147: -3.68 0.36 -1.25; O 152: -1.04 2.89 2.47; Zn 62: -0.68 -3.58 -1.51", "atoms": [{"line": "O 1s of atom 114", "is": "a hydroxyl's O", "neighbours_(and_how_many_O_each_metal_has)": "Ga at 1.87 Å (4 O), In at 2.21 Å (6 O); H at 0.991 Å", "from_the_defect_Å": 0.99, "in_the_perfect_film": "Ga at 1.81 Å (4 O), In at 2.12 Å (6 O), In at 2.32 Å (6 O)", "moved_from_there_Å": 0.43, "initial-state_shift_in_r²SCAN_eV": 0.76, "of_which_the_change_from_the_perfect_film_eV": 1.34, "shift_with_the_hole_eV": {"r²SCAN": 1.45, "LAK": 1.59, "HSE06": 1.49}}, {"line": "In 3d of atom 6", "is": "the most changed metal within 4 Å", "neighbours": "O at 2.10, 2.12, 2.12, 2.17 and 2.18 Å; nearest metal Ga at 3.26 Å", "from_the_defect_Å": 2.5, "in_the_perfect_film": "O at 2.09, 2.10, 2.17, 2.18, 2.32 and 2.38 Å; nearest metal Ga at 3.22 Å", "moved_from_there_Å": 0.32, "initial-state_shift_in_r²SCAN_eV": 0.17, "of_which_the_change_from_the_perfect_film_eV": 0.39, "shift_with_the_hole_eV": {"r²SCAN": 0.15, "LAK": 0.15, "HSE06": 0.17}}], "other_atoms_within_4_Å": {"columns": "the atom (and its neighbours), its distance from the defect in Å, its initial-state shift in r²SCAN, and the change in that from the perfect film, in eV", "rows": ["O 86 (InGaZn) 1.70 0.17 0.53", "Ga 47 (4 O) 2.38 0.45 0.37", "Ga 39 (4 O) 2.45 0.23 0.18", "In 7 (6 O) 2.61 0.07 0.19", "O 84 (In3Zn) 2.73 0.33 0.24", "O 155 (InGa2) 2.76 0.35 0.10", "O 163 (In3Zn) 3.12 0.03 0.10", "Zn 69 (4 O) 3.28 0.19 0.11", "O 118 (Ga2Zn) 3.31 0.59 0.08", "O 150 (InGa2) 3.35 0.14 0.28", "O 140 (InGaZn) 3.46 0.11 0.07", "O 126 (In2Ga) 3.48 -0.17 -0.02", "Zn 71 (5 O) 3.62 0.21 0.24", "O 80 (InZn3) 3.63 -0.01 0.08", "O 132 (In2Ga) 3.87 0.27 0.12", "O 147 (In2Ga, was In3Ga) 3.90 0.46 0.00", "O 152 (InGaZn) 3.94 -0.01 0.21", "Zn 62 (4 O) 3.95 -0.09 0.00"]}, "initial-state_shifts_in_r²SCAN_of_the_cell's_95_O_other_than_a_hydroxyl's": {"mean_change_from_the_perfect_film_of_the_12_within_4_Å_eV": 0.15, "greatest_eV": {"here": 0.83, "at_the_same_sites_in_the_perfect_film": 0.68}, "number_over_+0.8_eV": {"here": 1, "at_the_same_sites_in_the_perfect_film": 0}}, "rough_addition_to_the_shifts_beside_the_defect_if_it_were_alone,_with_no_background_or_free_carriers,_as_a_point_charge_in_the_film's_calculated_static_permittivity_eV": 0.2, "mean_seconds_for_one_hole_on_16_vCPUs,_with_the_last_two_starting_from_r²SCAN's_orbitals": {"the start in PBEsol": 429, "r²SCAN": 704, "LAK": 635, "HSE06": 3400}, "run_times": ["r²SCAN ground state, with core levels and field gradients, in VASP, 2 runs (168 to 169 atoms): 502 to 713 s each on 16 vCPUs (AMD EPYC, Intel Xeon).", "single points with a core hole in r²SCAN, then LAK, then HSE06, in VASP, 2 runs (169 atoms): 4,865 to 5,476 s each on 16 vCPUs (Intel Xeon).", "LAK ground state, with core levels and field gradients, in VASP (169 atoms): 1,175 s on 16 vCPUs (AMD EPYC).", "HSE06 ground state, with core levels and field gradients, in VASP (169 atoms): 3,396 s on 16 vCPUs (Intel Xeon)."]}